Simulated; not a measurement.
{"formula": "AgBiO2", "space_group": "C2/m", "property": "spin–orbit splittings at the band edges", "method": {"name": "r²SCAN with spin–orbit coupling", "program": "dft", "known_error": "In our tests on 11 semiconductors with no atom heavier than tellurium, r²SCAN's split-off energies were typically 5% under the measured ones (in Carrier and Wei, arXiv:cond-mat/0403409), while its gaps are usually too narrow, and its spin splittings have had only one test against measurement (Sakano et al., arXiv:1205.3005)."}, "notes": ["The bands, and so the gap, were made self-consistent with spin–orbit coupling, with no atom moved.", "The crystal has an inversion, which with time reversal keeps every level twofold, so no band's spins are split.", "Coordinates of k are in the reciprocal axes of the conventional cell.", "The remaining notes are on the crystal's structure and ground state.", "r²SCAN puts Cu's and Ag's filled d levels too high, so such a compound's gap is typically 0.8 to 1.5 eV too narrow, and can close.", "With spin–orbit coupling a gap in r²SCAN is usually too narrow, so it needn't be nearer the real one than the gap without."], "caution": "The crystal's structure or ground state is in some doubt; see the notes after the results.", "values": {"r²SCAN_gap_without_the_coupling_eV": 1.79, "r²SCAN_gap_with_the_coupling_eV": 1.64, "valence_top_at": "near k = (0.99, 0.45, 0)", "conduction_bottom_at": "Γ", "valence_spin_splitting_meV": 0, "valence_spin_splitting_coefficient_α_eV_Å": 0, "conduction_spin_splitting_meV": 0, "conduction_spin_splitting_coefficient_α_eV_Å": 0}, "structure": {"cell": {"a": 12.486, "b": 3.522, "c": 6.773, "beta": 97.21}, "sites": [["Ag", "2a", 0, 0, 0], ["Ag", "2d", 0, 0.5, 0.5], ["Bi", "4i", 0.246, 0, 0.7359], ["O", "4i", 0.1572, 0, 0.1377], ["O", "4i", 0.335, 0, 0.4868]], "relaxed_in": "r²SCAN", "starting_structure": "a calculated one from the Alexandria database"}, "ground_state": {"method": "r²SCAN", "program": "dft", "energy_above_hull_meV_per_atom": 51, "magnetic_order": "none"}, "notes_on_the_results": {"notes": ["Without the coupling, neither edge is a threefold level that lies clear of the other bands, so no split-off energy is given.", "The remaining notes are on the crystal's structure and ground state.", "Another structure of this formula, one from the Materials Project in space group P2_1/m, lies 38 meV per atom below the crystal."]}, "run_times": {"this_property": ["r²SCAN+SOC single point with band energies (8 atoms, 80 k-points, with a search for the band edges over many further k-points): 16 s on 16 vCPUs (Intel Xeon)."]}}